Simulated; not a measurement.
{"formula": "Hf2ZrIrAu2Ga3", "space_group": "Amm2", "property": "Bader charges", "method": {"name": "r²SCAN, with Bader's analysis of the density", "program": "our DFT code", "known_error": "In our tests on over 100 crystals, our DFT code's and VASP's mean charges of an element differed by 0.01 e in the median, and by about 0.3 e at most, in perchlorates, where our DFT code's match a calculation with all the electrons."}, "notes": ["A Bader charge is not an oxidation state: in a salt it's usually smaller, and in an alloy it also counts how the atoms share the space.", "Our own script averages the atoms' charges, and gives any maximum of the density on a bond between two like atoms of a non-metal or metalloid to those atoms.", "Electrons between the atoms, as in an electride, count as an atom's unless the density has a maximum there.", "The values leave out spin–orbit coupling."], "structure": {"cell": {"a": 4.018, "b": 11.807, "c": 6.767}, "sites": [["Hf", "4d", 0, 0.2014, 0], ["Zr", "2a", 0, 0, 0.3928], ["Ir", "2a", 0, 0, 0.8027], ["Au", "4e", 0.5, 0.1688, 0.2977], ["Ga", "2b", 0.5, 0, 0.0459], ["Ga", "4e", 0.5, 0.1216, 0.675]], "relaxed_in": "r²SCAN", "starting_structure": "a calculated one from the Open Quantum Materials Database"}, "values": {"mean_charges_e": {"Hf": 1.78, "Zr": 1.72, "Ir": -1.86, "Au": -2.0, "Ga": 0.19}, "mean_basin_volumes_Å3": {"Hf": 14.1, "Zr": 14.2, "Ir": 23.2, "Au": 25.6, "Ga": 14.6}}, "ground_state": {"method": "r²SCAN", "program": "our DFT code", "energy_above_hull_meV_per_atom": 17, "magnetic_order": "none"}, "run_times": {"this_property": ["Our DFT code, r²SCAN single point with Bader charges (9 atoms, 540 k-points): 68 s on 4 vCPUs (AMD EPYC)."]}}